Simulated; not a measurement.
{"formula": "FeCo3", "space_group": "P-1", "property": "magnetic ground state among collinear orders", "method": {"name": "r²SCAN", "program": "dft", "known_error": "On metals of V to Ni other than oxides and halides in our tests, it told rightly whether a magnet has a net moment or is an antiferromagnet in 82 of 96, made strong magnets' net moments 14% too large on average, and gave moments to 13 of 22 that have no magnetic order. Its competing phases and elements may have used any of our builds. Put on one zero, their energies agreed within 0.13 meV per atom in nine of ten, but about one magnetic run in fifty ended in another state."}, "notes": ["The moments are spins alone, and a site's is that within a sphere whose radius is about 0.4 of its atom's shortest bond.", "A label such as Co1 counts that element's sites, in the structure's order.", "Moments that are too large can reverse the polarisation's sign, as they do in iron.", "r²SCAN puts the magnetic metals Cr, Fe and Co too low in energy beside many of their compounds, so one that has been made can seem unstable, most of all where that element is among its competing phases.", "In our tests r²SCAN made most magnetic metals' net moments too large, a few by over half. A weak moment can be several times too large, and even a large one may not be real."], "caution": "Some of these results are doubtful; see the notes after them.", "structure": {"cell": {"a": 4.669, "b": 4.673, "c": 4.674, "alpha": 117.03, "beta": 95.06, "gamma": 95.4}, "sites": [["Fe", "2i", 0.1276, 0.3115, 0.0639], ["Co", "2i", 0.1263, 0.8129, 0.5628], ["Co", "2i", 0.3743, 0.9406, 0.1884], ["Co", "2i", 0.3746, 0.4369, 0.6892]], "relaxed_in": "r²SCAN", "starting_structure": "a calculated one from the Alexandria database"}, "values": {"magnetic_order": "ferromagnetic", "kind_of_order_is_decided_in_this_method": true, "net_moment_μB_per_formula_unit": 8.59, "magnetisation_T": 2.24, "site_moments_μB": {"Fe": 2.96, "Co1": 2.02, "Co2": 2.05, "Co3": 2.03}, "spin_polarisation_at_fermi_level_percent": -64, "list_of_orders": [{"order": "parallel spins", "energy_meV_per_magnetic_atom": 0}, {"order": "spins opposed in none of the Co2–Fe pairs at 2.42 Å, half of the Co3–Fe pairs at 2.43 Å, all of the Co2–Co2 pairs at 2.43 Å, none of the Co2–Co3 pairs at 2.43 Å and none of the Co1–Fe pairs at 2.44 Å", "energy_meV_per_magnetic_atom": 199}, {"order": "spins opposed in none of the Co2–Fe pairs at 2.42 Å, half of the Co3–Fe pairs at 2.43 Å, none of the Co2–Co2 pairs at 2.43 Å, none of the Co2–Co3 pairs at 2.43 Å and none of the Co1–Fe pairs at 2.44 Å", "energy_meV_per_magnetic_atom": 217}, {"order": "spins opposed in all of the Co2–Fe pairs at 2.42 Å, none of the Co3–Fe pairs at 2.43 Å, all of the Co2–Co2 pairs at 2.43 Å, none of the Co2–Co3 pairs at 2.43 Å and 1/3 of the Co1–Fe pairs at 2.44 Å", "energy_meV_per_magnetic_atom": 234}, {"order": "Co opposed to Fe (spins opposed in all of the Co2–Fe pairs at 2.42 Å, all of the Co3–Fe pairs at 2.43 Å, none of the Co2–Co2 pairs at 2.43 Å, none of the Co2–Co3 pairs at 2.43 Å and all of the Co1–Fe pairs at 2.44 Å)", "energy_meV_per_magnetic_atom": 393}]}, "ground_state": {"method": "r²SCAN", "program": "dft", "energy_above_hull_meV_per_atom": 22}, "notes_on_the_results": {"notes": ["By their coarse meshes of k-points, the list's energies can be several meV off.", "The polarisation is averaged over about 0.1 eV, and is negative since it favours the minority spin.", "This is the lowest state found from 42 collinear starts. The list's distances and energies, per Fe or Co atom, are from rougher runs with fewer k-points, on the structure relaxed from parallel spins. With the two compared states relaxed and with the full k-points, the best other state lies 180 meV per Fe or Co atom higher. The list leaves out further states, from +218 up."]}}